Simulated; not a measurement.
{"formula": "Rb3PmSm2S6", "space_group": "C2/m", "property": "band gap", "method": {"name": "HSE06, without phonons or spin–orbit coupling", "program": "our DFT code", "known_error": "In our tests on six semiconductors with 4f electrons in the core, HSE06's gap was narrower than the measured one, mostly an edge of absorption, by 0.35 eV on average and by up to 0.6."}, "notes": ["HSE06's band edges were sought on its k-mesh, at points where the ground state's bands lie at or near their edges, and where its own levels pointed to a narrower gap. So a place that symmetry doesn't fix is usually taken from those bands, and is only rough.", "Real 4f levels can lie within the gap, and absorb light below it.", "Coordinates of k are in the reciprocal axes of the conventional cell.", "The remaining notes are on the crystal's structure and ground state.", "Pm and Sm are calculated as trivalent, with their 4f electrons held in the core, so those moments and levels are left out. Their PAW files are pslibrary's, regenerated with an added f projector that was set by agreement with VASP.", "Sm's empty 4f level may really lie below the conduction band, and narrow the gap."], "values": {"band_gap_eV": 3.14, "gap_type": "indirect", "valence_top_at": "Γ", "conduction_bottom_at": "zone-boundary point k = (0.5, 0.5, −0.5)", "least_direct_gap_eV": 3.47, "least_direct_gap_at": "near k = (0.5, 0.37, −0.47)"}, "structure": {"cell": {"a": 7.174, "b": 12.426, "c": 7.991, "beta": 107.42}, "sites": [["Rb", "2a", 0, 0, 0], ["Rb", "4g", 0, 0.3336, 0], ["Pm", "2d", 0, 0.5, 0.5], ["Sm", "4h", 0, 0.1666, 0.5], ["S", "4i", 0.2311, 0, 0.6981], ["S", "8j", 0.2335, 0.3326, 0.698]], "relaxed_in": "r²SCAN+rVV10", "starting_structure": "a calculated one from the Alexandria database"}, "ground_state": {"method": "r²SCAN+rVV10", "program": "our DFT code", "energy_above_hull_meV_per_atom": 0, "band_gap_eV": 2.54, "magnetic_order_without_4f_moments": "none"}, "run_times": {"this_property": ["Our DFT code, HSE06 single point with band energies (12 atoms, 30 k-points, bands at 5 k-points): 3.9 min on 16 vCPUs (Intel Xeon)."]}}